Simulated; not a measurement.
{"film": "amorphous In–Zn oxide (In:Zn = 1:3)", "defect": "one H in an oxygen vacancy", "method": "Plane-wave PAW DFT in VASP 6.6.1, with the potentials In_d, Ga_d_GW, Zn, O and H, at 450 eV, in a periodic amorphous cell of about 72 metal atoms, made self-consistent at the one k-point (¼, ¼, ¼). Each run begins with a rough one in PBEsol, which in a charged cell gives a BRMIX warning, as it starts from neutral atoms. Every run is a single point at a structure that r²SCAN relaxed in our DFT code, in a cell that a learned potential had quenched. A defect's structure is a minimum from a search about one site. It needn't be the lowest there, nor its charge the stable one. The cell has one defect for about 100 O, and a uniform background cancels any charge. Its O are matched to the perfect film's by the least movement, which also names any vacant site, and a distance from the defect is from the nearest of that site and its H. r²SCAN and LAK are meta-GGAs, and HSE06 is a screened hybrid. A shift is a core electron's binding energy, as XPS sees it, less its element's mean in the perfect cell. An initial-state shift has no hole, and is that of the depth of r²SCAN's 1s level, for the metals too. A shift with the hole comes from the cost in total energy of taking an electron from one atom's O 1s, In 3d, Ga 2p or Zn 2p shell and out of the cell, while the valence electrons relax, without spin, and the atoms and the other core electrons are held. That cost less the 1s level's depth is set against its mean over eight O, or two atoms of that metal, drawn at random from the perfect cell, and the difference is added to the initial-state shift. A defect's cell is aligned with the perfect one on the levels of the half of the atoms that lie furthest from the defect. The atoms described are any hydroxyl's O, the nearest metal to any H on metal and, where electrons are trapped, the nearby metal or pair of metals whose spheres gain most s electrons in r²SCAN. Beside an H, those must also match the metals that hold the electrons in our DFT code. If that leaves no O or no metal, the most changed one is added, which is that within 4 Å whose 1s level the defect moves most, up or down. In, Ga and Zn count as bonded to O within 2.65, 2.35 and 2.5 Å, and to H within 2.45, 2.2 and 2.25, and H to O within 1.3.", "film's_making": "The film is modelled by 7 cubic, periodic and stoichiometric cells of 153 atoms, with no surface and no hydrogen of their own. A learned potential cooled each from a melt, at 30 K/ps from 1,900 to 700 K, at no pressure. Most compositions were cooled more slowly, but those like this one then tend to crystallise. 3 more of this film's cells were dropped for beginning to crystallise. r²SCAN relaxed the cells to zero pressure, though a cube keeps a shear stress of about 1 GPa, and aged them: it put a vacancy (neutral, and +2) or a proton at each O, or a hydride beside each metal atom, relaxed, undid that and relaxed again, and kept any form that was over 0.04 eV lower with no O–O or metal–metal bond. A wider search can still find lower ones. A sputtered or ALD film isn't made so, and its structure may differ.", "known_errors": "An initial-state shift can have the wrong sign beside a defect: in our first 450 or so defects, r²SCAN's hole added 0.4 to 1.0 eV at a hydroxyl, and took 0.3 to 1.0 eV from a metal with trapped electrons, 0.2 ± 0.1 from a hydride's metal and 0.1 ± 0.2 from an O beside a vacancy. Beside a charged defect that was alone, with no free carriers, the shifts would be roughly 0.2 eV higher for each positive charge and lower for each negative one, which can be 100% of them, and that isn't added. The few drawn atoms leave the zero of the shifts with a hole unsure by about 0.04 eV, or 8% of a shift of 0.5 eV. In five defects' cells, a cutoff of 600 eV or four k-points moved r²SCAN's shifts by at most 0.01 eV, or 2% of their mean size. Between gases, such shifts were within about 5% of those of PySCF with all electrons, though each metal had only two or three gases. No larger cell was tried, and no second code has repeated a film.", "lab_check": "Against hydroxyls' measured O 1s shifts in eight crystalline hydroxides and oxyhydroxides, r²SCAN's were 14% (0.16 eV) off on average, mostly too small, which passes our bar of 25%. LAK's and HSE06's were 12% off. In amorphous InGaZnO₄, ZnGa₂O₄ and ZnAl₂O₄, seven separations of O 1s from a metal's line, less the same in that metal's own oxide, were 92% (0.23 eV) off in r²SCAN, which misses that bar, though the sources themselves scatter by 0.1 to 0.3 eV. The shifts of metal–metal bonds in GaSe and InSe had the right sign and were 33% too small, but are too few for a test. No shift at a vacancy or a hydride was checked.", "series": "XPS shifts: single H atoms in oxygen vacancies in amorphous In–Zn oxide (In:Zn = 1:3)", "cell": {"name": "cell 6, site 74", "atoms_with_no_defect": "In18 Zn54 O81", "side_Å": 12.46, "film's_density_g/cm³": 6.03}, "charge": "+1", "hydrogen_is": "H on metal", "metals_about_the_vacant_site_in_the_perfect_film": "In2Zn2", "atoms_within_4_Å_of_the_defect_or_described_below,_by_their_numbers_in_this_cell,_xyz_in_Å": "the vacant site: -0.22 -0.46 0.07; H 152: 0.00 0.00 0.00; Zn 45: -0.31 0.69 1.53; Zn 68: 1.64 0.19 -0.81; In 9: 0.44 -2.73 0.20; In 12: -2.57 -0.87 0.41; O 138: 2.25 -1.31 0.33; O 92: -1.75 -2.75 0.54; O 123: -2.44 -0.53 -1.68; O 104: -2.23 0.62 1.78; O 121: 0.39 2.48 1.62; Zn 51: 1.94 -1.03 2.26; O 150: 0.34 -2.89 -1.85; O 127: 0.60 -2.54 2.31; Zn 65: -1.29 -1.93 -2.56; O 78: 2.60 1.89 -0.58; O 133: 0.59 0.09 3.23; O 84: 1.91 0.41 -2.71; Zn 21: 1.45 3.24 0.15; Zn 48: -2.22 1.19 -2.52", "atoms": [{"line": "O 1s of atom 138", "is": "the most changed O within 4 Å", "neighbours_(and_how_many_O_each_metal_has)": "Zn at 1.97 Å (4 O), Zn at 1.98 Å (3 O), Zn at 2.07 Å (4 O), In at 2.31 Å (5 O)", "from_the_defect_Å": 2.62, "in_the_perfect_film": "Zn at 1.96 Å (4 O), Zn at 2.00 Å (4 O), Zn at 2.01 Å (4 O), In at 2.37 Å (6 O)", "moved_from_there_Å": 0.13, "initial-state_shift_in_r²SCAN_eV": 0.58, "of_which_the_change_from_the_perfect_film_eV": 0.39, "shift_with_the_hole_eV": {"r²SCAN": 0.46, "LAK": 0.48, "HSE06": 0.48}}, {"line": "Zn 2p of atom 45", "is": "the nearest metal to an H on metal", "neighbours": "O at 1.92, 1.94 and 2.01 Å; H at 1.70 Å; nearest metal Zn at 2.70 Å", "from_the_defect_Å": 1.7, "in_the_perfect_film": "O at 1.94, 1.94, 1.98 and 1.99 Å; nearest metal Zn at 2.67 Å", "moved_from_there_Å": 0.21, "initial-state_shift_in_r²SCAN_eV": 0.95, "of_which_the_change_from_the_perfect_film_eV": 0.88, "shift_with_the_hole_eV": {"r²SCAN": 0.56, "LAK": 0.53, "HSE06": 0.61}}], "other_atoms_within_4_Å": {"columns": "the atom (and its neighbours), its distance from the defect in Å, its initial-state shift in r²SCAN, and the change in that from the perfect film, in eV", "rows": ["Zn 68 (3 O and 1 H, was 4 O) 1.84 0.85 0.59", "In 9 (5 O, was 6 O) 2.37 0.56 0.35", "In 12 (4 O, was 5 O) 2.41 0.54 0.45", "O 92 (In3, was In4) 2.80 0.63 0.28", "O 123 (InZn3) 2.83 0.75 0.24", "O 104 (InZn3) 2.85 0.66 0.39", "O 121 (Zn4) 2.98 0.24 0.04", "Zn 51 (4 O) 3.13 0.47 0.12", "O 150 (In2Zn2) 3.14 0.30 0.13", "O 127 (InZn3) 3.16 0.36 0.19", "Zn 65 (4 O) 3.19 0.22 0.06", "O 78 (Zn4) 3.26 0.17 0.06", "O 133 (Zn4) 3.29 0.13 0.06", "O 84 (InZn3) 3.34 0.06 0.04", "Zn 21 (4 O) 3.55 -0.16 0.02", "Zn 48 (4 O) 3.56 -0.01 0.06"]}, "initial-state_shifts_in_r²SCAN_of_the_cell's_80_O": {"mean_change_from_the_perfect_film_of_the_10_within_4_Å_eV": 0.18, "greatest_eV": {"here": 0.81, "at_the_same_sites_in_the_perfect_film": 0.81}, "number_over_+0.8_eV": {"here": 1, "at_the_same_sites_in_the_perfect_film": 1}}, "rough_addition_to_the_shifts_beside_the_defect_if_it_were_alone,_with_no_background_or_free_carriers,_as_a_point_charge_in_the_film's_calculated_static_permittivity_eV": 0.2, "mean_seconds_for_one_hole_on_16_vCPUs,_with_the_last_two_starting_from_r²SCAN's_orbitals": {"the start in PBEsol": 170, "r²SCAN": 296, "LAK": 504, "HSE06": 1628}, "run_times": ["r²SCAN ground state, with core levels and field gradients, in VASP, 2 runs (153 atoms): 470 to 536 s each on 16 vCPUs (Intel Xeon).", "single points with a core hole in r²SCAN, then LAK, then HSE06, in VASP, 2 runs (153 atoms): 2,208 to 2,990 s each on 16 vCPUs (AMD EPYC, Intel Xeon).", "LAK ground state, with core levels and field gradients, in VASP (153 atoms): 697 s on 16 vCPUs (AMD EPYC).", "HSE06 ground state, with core levels and field gradients, in VASP (153 atoms): 1,479 s on 16 vCPUs (Intel Xeon)."]}